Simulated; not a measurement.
{"formula": "Mn4GaSe8", "space_group": "F-43m", "property": "magnetic moments under pressure", "method": {"name": "r²SCAN, from cells of slightly less and more volume with the shape and atoms relaxed, at 0 K", "program": "dft", "known_error": "In our tests of r²SCAN on three strongly magnetic metals, the net moment's fall with pressure was within 12% of the measured one in two of them, but three times too small in YFe₂, and in 29 crystals whose d ln m/d ln V was 1 or more, another meta-GGA found no magnetic order in half, and typically differed by a factor of two in the rest."}, "notes": ["The remaining notes are on the crystal's structure and ground state.", "Without a U, r²SCAN can turn an insulating sulfide or selenide with moments into a metal, as r²SCAN did GaV₄S₈ in our tests, though most such metals had no gap in HSE06 either.", "r²SCAN can give a metal moments that are too large, or that the real one lacks, and can choose the wrong order."], "caution": "The crystal's structure or ground state is in some doubt; see the notes after the results.", "structure": {"cell": {"a": 10.479}, "sites": [["Mn", "16e", 0.3834, 0.3834, 0.3834], ["Ga", "4a", 0, 0, 0], ["Se", "16e", 0.134, 0.134, 0.134], ["Se", "16e", 0.622, 0.622, 0.622]], "relaxed_in": "r²SCAN", "starting_structure": "a guess, made by putting other elements into another crystal's structure, and relaxing or resizing it with learned potentials"}, "values": {"log_moment_slope_with_log_volume": 0.49, "hydrostatic_bulk_modulus_GPa": 50.9}, "ground_state": {"method": "r²SCAN", "program": "dft", "energy_above_hull_meV_per_atom": 24, "magnetic_order": "ferromagnetic"}, "notes_on_the_results": {"notes": ["With 2% less and more volume (steps of 0.02 in ln V), and the shape and atoms relaxed, in the same magnetic order, the pressure changes by +1.06 and −0.97 GPa, which is a bulk modulus of 50.9 GPa.", "The integral of the spin density's size, which is 1.36 μB per atom, changes by −0.99% when squeezed and by +0.97% when stretched, so d ln m/d ln V is 0.49. The net moment changes by −0.013 and +0.004 μB per formula unit.", "The remaining notes are on the crystal's structure and ground state.", "The Mn ions lie on a symmetry axis and, by a rough count from the net moment, may have their d level partly filled, and no run started from a Jahn–Teller distortion that alternates from ion to ion. So r²SCAN could have missed a gap that needs such a distortion, or an order of the orbitals or charges."]}, "run_times": {"this_property": ["r²SCAN relaxation in a fixed cell, 3 runs (13 atoms, 7×7×7 k-mesh, spin-polarised): from 32 s (3 steps) to 43 s (5 steps) on 16 vCPUs (AMD EPYC), summing to 1.9 min."]}}